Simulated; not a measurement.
{"material": "amorphous Si₆₅Mg₃₅ oxide", "nominal_atomic_percent": {"Mg": 13.21, "O": 62.26, "Si": 24.53}, "how_its_cells_were_made": "The learned potential PET-MAD-S 1.6 cooled 6 melts of about 98 atoms (starting temperature 3400 to 4100 K) at 75 to 90 K/ps, with its pressure corrected to DFT's, to 45% of their starting temperature, and then to 300 K in a few ps. VASP, in r²SCAN+rVV10 without spin, then relaxed each glass's atoms and volume at 0 K. Springs kept the hot anions from pairing. So fast a quench leaves more disorder than a real glass has, and the composition may really crystallise or unmix.", "cell": "Number 5 of 6. One cell's values scatter about the glass's.", "atoms_in_the_cell": {"Mg": 13, "O": 61, "Si": 24}, "structure": {"method": "A learned potential's quench, last relaxed in r²SCAN+rVV10 by our DFT code.", "cubic_cell_side_angstrom": 10.778, "positions_angstrom": {"Mg": [[7.31, 4.91, 2.75], [1.31, 2.97, 8.16], [2.37, 3.51, 0.29], [4.77, 5.42, 4.5], [8.14, 3.42, 0.16], [5.33, 6.06, 10.32], [5.89, 2.97, 5.84], [1.45, 9.04, 4.81], [8.62, 3.74, 5.4], [1.11, 0.82, 6.14], [10.06, 2.81, 2.27], [1.62, 8.71, 7.63], [4.19, 5.04, 7.29]], "O": [[6.67, 8.18, 9.31], [7.78, 9.66, 0.54], [2.84, 9.74, 6.04], [4.35, 3.39, 4.54], [8.69, 9.69, 8.79], [4.84, 8.79, 7.46], [3.38, 6.11, 5.7], [7.61, 2.73, 6.9], [1.13, 5.02, 5.04], [6.11, 6.99, 4.6], [0.58, 6.65, 1.69], [4.57, 8.31, 3.09], [1.8, 7.37, 3.87], [0.4, 2.76, 6.38], [10.71, 10.72, 10.06], [7.91, 3.11, 2.1], [1.21, 5.2, 10.4], [1.3, 2.19, 10.15], [7.02, 2.37, 9.54], [5.42, 5.04, 2.63], [1.84, 7.31, 8.89], [1.09, 7.57, 6.15], [4.63, 10.14, 1.28], [2.44, 4.65, 8.27], [9.5, 5.08, 0.73], [4.57, 3.12, 7.26], [5.16, 6.32, 8.42], [9.69, 9.42, 2.38], [7.09, 5.27, 0.27], [1.89, 2.49, 4.25], [0.46, 0.81, 1.74], [4.8, 0.6, 6.75], [8.83, 6.48, 9.39], [3.03, 5.86, 2.32], [4.33, 1.53, 9.23], [2.4, 1.5, 7.46], [9.35, 1.39, 8.35], [9.1, 1.08, 3.15], [7.06, 7.37, 6.82], [3.95, 1.14, 3.08], [10.12, 3.39, 4.13], [5.41, 1.73, 0.73], [9.62, 2.18, 0.38], [0.25, 10.25, 7.46], [4.94, 7.57, 0.58], [7.21, 8.83, 3.07], [8.44, 7.33, 1.27], [3.35, 3.36, 2.12], [6.32, 10.73, 9.54], [8.86, 3.89, 8.95], [0.05, 5.39, 8.1], [0.44, 10.59, 4.26], [7.24, 2.58, 4.47], [6.54, 0.72, 2.71], [4.09, 4.68, 0.18], [5.97, 4.99, 6.04], [5.51, 9.59, 5.06], [2.58, 8.41, 1.55], [0.81, 3.91, 1.71], [8.51, 5.38, 6.82], [8.02, 5.45, 4.47]], "Si": [[3.97, 1.7, 7.65], [8.26, 8.84, 1.85], [5.92, 7.65, 7.94], [7.39, 9.54, 9.75], [4.23, 8.58, 1.52], [9.96, 10.67, 8.61], [5.75, 1.38, 9.96], [5.09, 0.73, 1.98], [4.46, 9.85, 6.29], [9.22, 5.36, 8.25], [8.18, 2.52, 8.33], [10.35, 0.04, 2.91], [0.33, 5.22, 0.98], [3.38, 2.6, 3.58], [4.12, 4.78, 1.77], [1.86, 6.43, 5.31], [7.17, 6.08, 5.75], [1.46, 5.79, 8.86], [8.4, 6.18, 0.15], [7.63, 1.85, 3.13], [0.16, 1.31, 0.13], [5.91, 8.44, 3.98], [0.71, 3.46, 4.95], [2.01, 7.1, 2.29]]}}, "density": {"method": "The volume that VASP's r²SCAN+rVV10 gave after the learned potential's quench.", "known_error": "It was 4% from the measured density (root mean square) in 45 oxide glasses and dense films.", "g_per_cm3": 2.61}, "thermal_conductivity": {"method": "Calculated by the harmonic theory of Allen and Feldman, in r²SCAN+rVV10 without spin, by our plane-wave PAW DFT code. That relaxed the cell's atoms again at its volume, to 0.003 eV/Å, and found its force constants by perturbation theory, at 500 eV and Γ. They were interpolated to 4×4×4 wavevectors, with the long-ranged forces of the Born charges. A mode's diffusivity sums its couplings to the others by the heat flux, and we gave that sum's delta function a Gaussian's standard deviation of 1.5 meV, which is four spacings of the lower half of the modes. The modes have Bose–Einstein statistics, and the structure is frozen at every temperature. Anharmonicity, the long free paths of sound waves, any electrons' heat and a film's interfaces are left out.", "known_error": "It usually reads low, and it failed its check on films. For about 55 bulk oxide glasses at room temperature, it gave a median 0.8 of the measured value, and 0.65 to 1.1 for eight in ten. About a quarter of those were measured as diffusivities, which we multiplied by our own heat capacities. For 19 oxide and nitride films the median was 0.8 too, but that range was 0.5 to 1.6, and it predicted the changes between one laboratory's films no better than assuming none. In–Zn and In–Ga–Zn oxides read 0.45 to 0.75, and no oxide of Hf or Zr could be checked. Other temperatures are nearly unchecked, and the cold values can be much lower still, as Si₃N₄'s was at 100 K.", "at_300_k_w_per_m_k": 1.01, "along_x_y_and_z_at_300_k_w_per_m_k": [0.904, 1.02, 1.1], "by_temperature_w_per_m_k": {"100 K": 0.469, "150 K": 0.682, "200 K": 0.831, "250 K": 0.934, "300 K": 1.01, "400 K": 1.11, "500 K": 1.17, "600 K": 1.21}}, "dielectric_response": {"method": "Perturbation theory in r²SCAN+rVV10 by our DFT code, on a shifted 2×2×2 mesh, with the ions' part from the harmonic modes at Γ. One soft mode can dominate that part in a cell.", "known_error": "These weren't themselves checked against measurements. In 356 oxide cells both constants were a median 2% above those of a method in VASP, whose static constant erred by about 25% against measured oxides. That one was 1.6 to 1.8 times too high for five of nine films with much La or Zr, and only 0.4 to 0.6 of the four highest measured constants, those of Nb₂O₅, SrTa₂O₆, LaLuO₃ and a bismuth borate.", "electronic_dielectric_constant": 2.42, "static_dielectric_constant": 5.84, "mean_born_charges_e": {"Mg": 2.02, "O": -1.67, "Si": 3.16}}, "run_times": ["r²SCAN+rVV10 relaxation, perturbation theory with a field and Allen–Feldman sums in our DFT code (98 atoms): 356 s on 16 vCPUs (AMD EPYC)."]}